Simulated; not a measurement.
{"formula": "Ge2TeI2", "space_group": "R-3m", "property": "refractive index and optical absorption", "method": {"name": "r²SCAN+rVV10 by independent particles, moved to HSE06's gap, without excitons, local fields, phonons or spin–orbit coupling", "program": "dft", "known_error": "In our tests on 54 crystals with direct gaps over 1.2 eV, it missed the refractive index measured below the gap by 3% on average, while Abbe numbers were about a quarter too high, and absorption near the edge was often only half the measured."}, "notes": ["Local fields would lower the index and the absorption most for light polarised perpendicular to its layers. In our tests on four layered semiconductors, that index less the one within the layers was 0.2 to 0.6 too high, so a large birefringence may be half the real one, and a small one many times too small or of the wrong sign. If p, d or f levels of Te and I form a band edge, spin–orbit coupling mixes them, which can shrink the spread between polarisations.", "The onsets share the error of HSE06's gap. In our tests on 150 semiconductors to which it gave 1 to 4 eV, HSE06 missed the measured gap by 0.3 eV on average, and was up to about 1 eV too narrow in ionic ones.", "The remaining notes are on the crystal's structure and ground state.", "The gap in r²SCAN+rVV10 is typically 20 to 30% too narrow, by our tests.", "With spin–orbit coupling a gap in r²SCAN+rVV10 is usually too narrow, so it needn't be nearer the real one than the gap without."], "caution": "Some of these results are doubtful; see the notes after them.", "values": {"refractive_index_at_long_wavelengths": 3.81, "electronic_permittivity": 14.5, "refractive_index_at_589_nm": 5.1, "refractive_index_at_589_nm_by_polarisation": {"across c": 5.35, "along c": 4.6}, "birefringence_at_long_wavelengths": 0.333, "birefringence_at_589_nm": 0.743, "abbe_number": null, "onset_of_direct_absorption_at_1_per_μm_eV": 1.65, "onset_above_band_gap_eV": 0.01, "onset_of_direct_absorption_at_10_per_μm_eV": 1.85, "direct_absorption_at_589_nm_per_μm": 13, "efficiency_of_an_ideal_solar_cell_0.5_μm_thick_by_direct_absorption_percent": 29.6}, "structure": {"cell": {"a": 4.211, "c": 30.978}, "sites": [["Ge", "6c", 0, 0, 0.3885], ["Te", "3a", 0, 0, 0], ["I", "6c", 0, 0, 0.2211]], "relaxed_in": "r²SCAN+rVV10", "starting_structure": "a calculated one from the Alexandria database"}, "ground_state": {"method": "r²SCAN+rVV10", "program": "dft", "energy_above_hull_meV_per_atom": 34, "magnetic_order": "none"}, "notes_on_the_results": {"notes": ["Every transition is moved up by 0.36 eV, which makes the least direct gap 1.64 eV, as in HSE06. That is also its band gap.", "The transition across r²SCAN+rVV10's least direct gap, at Γ, is allowed: its Kane energy 2|p|²/m is 6.73 eV, as a mean over polarisations (10 across c and 0.00 along c). That is summed over the 2 transitions within about 0.03 eV of the lowest.", "Some polarisation reaches 1 per μm at 1.64 eV, and at 1.84 eV all of them do, a spread of 0.20 eV. By axis, it is first reached at 1.64 eV across c and 1.84 eV along c.", "Up to 9 eV, the mean ε₂, smoothed by 0.1 eV, has peaks of 31 at 3.0 eV and 5.6 at 8.1 eV.", "Light of 589 nm lies above the direct gap, so the index there is the real part of a complex one, which we haven't tested and which can change fast with the wavelength. The mean index rises by 0.5807 from 656 to 486 nm, for an Abbe number of 7.1, which doesn't count, since the crystal absorbs at or near those wavelengths.", "Sunlight (AM1.5G) offers 24.5 mA/cm² above the band gap of 1.64 eV, of which a film 500 nm thick on a mirror, with no reflection at its front, absorbs 24.0. With only the radiative loss of a perfect absorber with that gap, a film's efficiency would be 29.6%.", "Spin–orbit coupling, which is left out, narrows the least direct gap by 0.26 eV, and may move the onsets by as much.", "The remaining notes are on the crystal's structure and ground state.", "The crystal's relaxation moved far from the starting structure.", "The crystal's relaxation began in space group C2/m with 5 atoms in the primitive cell, and ended within 0.03 Å of the higher symmetry of space group R-3m."]}, "run_times": {"this_property": ["HSE06 single point with band energies (5 atoms, 98 k-points, bands at 6 k-points): 45 s on 16 vCPUs (Intel Xeon).", "r²SCAN+rVV10 single point with independent-particle optics (5 atoms, 120 k-points, 68 bands, k·p interpolation between the k-points): 35 s on 4 vCPUs (Intel Xeon).", "r²SCAN+rVV10 single point with independent-particle optics (5 atoms, 120 k-points, 1 k-point for the optics, 9 empty bands): 23 s on 4 vCPUs (Intel Xeon).", "Together these used 16 vCPU-minutes."]}}